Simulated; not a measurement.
{"formula": "Mn5Co6Ge", "space_group": "Immm", "property": "plasma frequency and Fermi velocity", "method": {"name": "r²SCAN", "program": "The DFT code and BoltzTraP2 26.3.1", "known_error": "In our tests on 28 metals, its plasma frequencies missed the measured ones by 13% in the median and were mostly too high, most of all in the magnets Fe and FeSn, at 1.7 and 2.6 times the measured."}, "notes": ["The sums over the Fermi surface are at 300 K, without spin–orbit coupling. The plasma frequency is Drude's, unscreened. All electrons are taken to have one mean free path λ, which isn't calculated. Correlations that make electrons heavier are left out.", "These are the figures of the magnetic order that is given, and can change much with that order.", "The remaining notes are on the crystal's structure and ground state.", "r²SCAN puts the magnetic metals Cr, Fe and Co too low in energy beside many of their compounds, so one that has been made can seem unstable, most of all where that element is among its competing phases.", "r²SCAN can give a metal moments that are too large, or that the real one lacks, and can choose the wrong order.", "r²SCAN's large moments on Mn made several metals' volumes over 5% too large in our tests."], "caution": "Some of these results are doubtful; see the notes after them.", "structure": {"cell": {"a": 4.013, "b": 5.69, "c": 12.062}, "sites": [["Mn", "2a", 0, 0, 0], ["Mn", "4i", 0, 0, 0.3332], ["Mn", "4j", 0.5, 0, 0.1667], ["Co", "4h", 0, 0.251, 0.5], ["Co", "8l", 0, 0.2497, 0.1672], ["Ge", "2d", 0.5, 0, 0.5]], "relaxed_in": "r²SCAN", "starting_structure": "a calculated one from the Alexandria database"}, "values": {"plasma_frequency_eV": 2.7, "rms_fermi_velocity_1e5_m_per_s": 2.42, "resistivity_times_mean_free_path_1e-16_ohm_m2": 18.8, "lowest_plasma_frequency_eV": 2.5, "highest_plasma_frequency_eV": 2.88, "resistivity_times_mean_free_path_along_best_axis_1e-16_ohm_m2": 17.5, "resistivity_times_mean_free_path_along_worst_axis_1e-16_ohm_m2": 21.4, "spin_polarisation_of_current_percent": 100}, "ground_state": {"method": "r²SCAN", "program": "dft", "energy_above_hull_meV_per_atom": 46, "magnetic_order": "ferromagnetic"}, "notes_on_the_results": {"notes": ["The plasma frequency is 2.88 eV along a, 2.70 along b and 2.50 along c, with a root mean square of 2.70.", "The resistivity times λ is 17.5 × 10⁻¹⁶ Ω m² along a, 18.0 along b and 21.4 along c, with a harmonic mean of 18.8.", "The mean plasma frequency is 2.70 eV for the majority spin and 0.05 eV for the minority spin, which add in squares. In these sums the two spins have 0.55 and 0.00 states per eV and atom. With one relaxation time, the current's spin polarisation is 100%, in favour of the majority spin.", "These figures aren't quite converged: between the two densest k-meshes that were used, the lowest, the middle and the highest plasma frequency differ by 0.05, 0.08 and 0.13 eV, and their root mean square by 3%.", "A check of the slopes at some points suggests that the interpolation makes the plasma frequency about 4% too low."]}, "run_times": {"this_property": ["r²SCAN single point with band energies, 73 runs (12 atoms, 576 k-points, spin-polarised): from 19 s (bands at 289 k-points) to 51 s (bands at 342 k-points) on 16 vCPUs (AMD EPYC), summing to 38 min.", "BoltzTraP2, band interpolation and Boltzmann transport, 4 runs (12 atoms): from 7 s (17 bands, 98 irreducible k-points) to 23 s (17 bands, 1,734 irreducible k-points) on 4 vCPUs (Intel Xeon), summing to 48 s.", "BoltzTraP2, band interpolation and Boltzmann transport, 2 runs (12 atoms, 18 bands): 94 s (5,117 irreducible k-points) and 16 min (14,700 irreducible k-points) on 32 vCPUs.", "Together these used 19 vCPU-hours."]}}